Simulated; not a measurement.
{"formula": "Fe2O3", "space_group": "Cmcm", "property": "effective masses", "method": {"name": "r²SCAN+U without spin–orbit coupling or phonons, as the bare bands' conductivity masses, averaged over each edge's carriers at 300 K", "program": "The DFT code and BoltzTraP2 26.3.1", "known_error": "We have no test on magnets, whose masses depend strongly on the functional and the U."}, "notes": ["A carrier's mass is the harmonic mean over directions.", "The distance to the next band is the least at one k-point, among the states within 0.1 eV of the edge.", "A density-of-states mass is that of one band with both spins which would hold as many carriers.", "The moments are held in their order, which a real crystal may have lost at 300 K. Another order, even of nearly the same energy, can halve or double a heavy mass.", "These masses can depend strongly on the U, and with the same U two codes differed by a quarter in one of our tests. Real carriers in such a crystal may hop as small polarons, which are left out.", "Coordinates of k are in the reciprocal axes of the conventional cell.", "The remaining notes are on the crystal's structure and ground state.", "In our tests on oxides, the gap in r²SCAN with a U missed measured ones by 0.5 eV on average, and was about as often too wide as too narrow.", "r²SCAN+U can choose the wrong magnetic order, or give one to a crystal that really has none."], "values": {"electron_mass_mₑ": 2.0, "electron_masses_by_direction_mₑ": {"along a": 0.82, "along b": 6.0, "along c": 6.9}, "electron_density_of_states_mass_mₑ": 2.2, "effective_density_of_conduction_states_at_300_K_per_cm3": 8.4e+19, "conduction_bottom_at": "zone-boundary point k = (0, 1, 0)", "distance_to_the_next_conduction_band_of_its_spin_eV": 0.0, "distance_to_the_conduction_bottom_of_the_other_spin_eV": 0.04, "hole_mass_mₑ": 1.0, "hole_masses_by_direction_mₑ": {"along c": 0.73, "along b": 1.1, "along a": 1.4}, "hole_density_of_states_mass_mₑ": 0.99, "effective_density_of_valence_states_at_300_K_per_cm3": 2.5e+19, "valence_top_at": "near k = (0.29, 1, 0)", "distance_to_the_next_valence_band_of_its_spin_eV": 0.66, "distance_to_the_valence_top_of_the_other_spin_eV": 0.3}, "structure": {"cell": {"a": 2.816, "b": 9.438, "c": 7.19}, "sites": [["Fe", "4a", 0, 0, 0], ["Fe", "4c", 0, 0.2461, 0.25], ["O", "4c", 0, 0.8963, 0.25], ["O", "8f", 0, 0.3616, 0.5761]], "relaxed_in": "r²SCAN+U (U = 2.5 eV on Fe)", "starting_structure": "a calculated one from the Materials Project"}, "ground_state": {"method": "r²SCAN+U", "program": "dft", "energy_above_hull_meV_per_atom": 176, "magnetic_order": "ferrimagnetic"}, "notes_on_the_results": {"notes": ["The remaining notes are on the crystal's structure and ground state.", "The crystal lies 176 meV per atom above another structure of this formula, a measured one (COD 2101167) in space group R-3c.", "Its opposed Fe moments are equal, as in an antiferromagnet, and it counts as ferrimagnetic only because no symmetry relates their sites."]}, "run_times": {"this_property": ["r²SCAN+U single point with band energies, 5 runs (10 atoms, 432 k-points, spin-polarised): from 10 s (bands at 114 k-points) to 15 s (bands at 320 k-points) on 16 vCPUs, summing to 63 s.", "BoltzTraP2, band interpolation and Boltzmann transport (10 atoms, 9 bands, 608 irreducible k-points): 10 s on 4 vCPUs (AMD EPYC).", "Together these used 17 vCPU-minutes."]}}